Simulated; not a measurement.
{"formula": "BaAg2In2", "space_group": "I4/mmm", "property": "Bader charges", "method": {"name": "r²SCAN, with Bader's analysis of the density", "program": "our DFT code", "known_error": "In our tests on over 100 crystals, our DFT code's and VASP's mean charges of an element differed by 0.01 e in the median, and by about 0.3 e at most, in perchlorates, where our DFT code's match a calculation with all the electrons."}, "notes": ["A Bader charge is not an oxidation state: in a salt it's usually smaller, and in an alloy it also counts how the atoms share the space.", "Our own script averages the atoms' charges, and gives any maximum of the density on a bond between two like atoms of a non-metal or metalloid to those atoms.", "Electrons between the atoms, as in an electride, count as an atom's unless the density has a maximum there."], "caution": "The crystal's structure or ground state is in some doubt; see the notes after the results.", "values": {"mean_charges_e": {"Ba": 1.3, "Ag": -0.54, "In": -0.11}, "mean_basin_volumes_Å3": {"Ba": 28.9, "Ag": 26.1, "In": 27.8}}, "structure": {"cell": {"a": 5.107, "c": 10.478}, "sites": [["Ba", "2a", 0, 0, 0], ["Ag", "4d", 0, 0.5, 0.25], ["In", "4e", 0, 0, 0.3636]], "relaxed_in": "r²SCAN", "starting_structure": "a calculated one from the Alexandria database"}, "ground_state": {"method": "r²SCAN", "program": "our DFT code", "energy_above_hull_meV_per_atom": 36, "magnetic_order": "none"}, "notes_on_the_results": {"notes": ["The remaining notes are on the crystal's structure and ground state.", "Another structure of this formula, one built by analogy with a form of BaAu₂In₂, in space group Pnma, lies 6 meV per atom below the crystal."]}, "run_times": {"this_property": ["Our DFT code, r²SCAN single point with Bader charges (5 atoms, 800 k-points): 21 s on 4 vCPUs (Intel Xeon)."]}}